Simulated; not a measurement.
{"subject": "Diffusion of La along the coincidence interface of Cu(111) with Ru(0001)", "series": ["Solutes and the host's own atoms diffusing along the coincidence interface of Cu(111) with Ru(0001), in which the moving element changes", "Diffusion of La along interfaces of Cu (fcc), in which the liner or cap changes"], "method": "Plane-wave PAW r²SCAN, at a cutoff of 450 eV, with no spin–orbit coupling, zero-point energy, tunnelling or entropy. The periodic cell has 417 sites and one defect, 15.8 Å from its images. Its size is fixed, as are the atoms at its second interface, 14.7 Å away through the Cu and 8.7 Å on the other side. The perfect crystal's cell has 108 sites, and meshes that are about as dense. A learned potential proposed the defect's forms and the hops between them, some of several atoms at once, from 4.5 Å into the Cu, where heights are negative, to 1.0 Å beyond the interface. The guest wasn't tried on the sites of the Ru or inside that, where it may lie lower. An optimiser of ours then relaxed on r²SCAN's forces the forms that might be lowest, and the forms and saddles of the lowest routes, aiming at 0.03 eV/Å, on 2 k-points and with a Gaussian smearing of 0.25 eV. Those runs had no spin. Hops in which atoms pass from site to site in a ring round the cell were left out. Each relaxed hop was traced from end to end, in steps that move no atom by more than about 1 Å, so a short one may have no points but its ends and its top. No frequencies were calculated. Each energy is a single point on 12 k-points, with a search for lower electronic states, extrapolated from a smearing of 0.15 eV. There the program solves a few k-points and interpolates to the rest, and the search's trials take a coarser mesh. The other methods are such single points on r²SCAN's deciding structures, on 12 k-points, scaled to their own volume of Cu: PBEsol (360 eV, lengths × 0.9964) and RPBE (360 eV, lengths × 1.0269). Lengths, charges and moments are r²SCAN's. A route is a chain of hops that carries La on without end, at least partly along the named direction, and its migration barrier is its highest point over that defect's lowest form. A guest and its vacancy or extra atom travel together, within about half the cell's width, so routes on which they part are left out. Each activation energy counts from the lowest state in its own cell, so where the interface binds the mover it can have a higher one than the crystal and still carry more. An activation energy adds the cost of forming that defect from the lowest state of La in the same cell, with the host's atoms taken from or given to the perfect crystal.", "known_errors": "In random cases without a gap, a second search, twice as hard and on another potential, changed the easiest direction's value by 0.03 eV on average (2% of the mean value), and by over 0.1 eV in 4 of 32, and the other direction's by 0.02 eV on average (1% of the mean value), and by over 0.1 eV in 3 of 32. In tests, mostly of metals' grain boundaries, a new search in a cell of about twice the area changed the easiest direction's value by 0.15 eV on average (8% of the mean value), and by over 0.1 eV in 7 of 12, and the other direction's by 0.13 eV on average (6% of the mean value), and by over 0.1 eV in 3 of 11. One ordered boundary or interface at 0 K isn't a real one, which is more disordered and has many routes.", "lab_check": "This sort missed its lab check, of activation energies along wires' interfaces. Differences between liners or caps were off by 0.39 eV, or 128% of their measured size. Real liners and caps are often amorphous, and ours are crystals.", "clean_interface": {"method": "r²SCAN", "surface_cells_of_wire_and_partner": [13, 12], "angle_between_their_shortest_lattice_vectors_deg": 16.1, "wire_strain_percent": 0, "partner_principal_strains_percent": [-2.7, -2.7], "wire_thickness_A": 14.7, "partner_thickness_A": 8.7, "wire_atoms_in_a_full_layer": 13, "wire_atoms_added_at_the_interface": 0, "wires_outer_layers": [{"atoms": 13, "spacing_from_the_partners_first_layer_A": 2.29}], "pairs_across_the_interface": {"Cu-Ru": {"shortest_A": 2.47, "within_3.34_A": {"pairs_per_nm2": 58.4, "mean_A": 2.85}}}, "work_of_separation_J_m2": 3.27, "work_of_parting_one_layer_within_the_wire_J_m2": 3.22, "found_by": "learned potentials' searches over translations and the number of the wire's atoms, with the lowest forms relaxed in r²SCAN. The orientation and termination were chosen, and the interface was kept sharp."}, "doubts": ["This cell has three times the area of our usual one for this interface, in which a defect can join its own image, so other movers' values in that one aren't strictly comparable."], "in_the_perfect_crystal": [{"defect": "La on a site", "searched": {"PET-MAD": {"starts": 5, "forms": 1}, "r²SCAN": {"forms": 1}}, "forms": [{"form": "A", "La": {"neighbours_A": {"Cu": [2.72, 2.72, 2.72, 2.72, 2.72, 2.72, 2.72, 2.72, 2.72, 2.72, 2.72, 2.73]}, "next_atom_beyond_those_A": 3.56, "Voronoi_volume_A3": 14.3, "from_the_nearest_Cu_site_A": 0.0, "Bader_charge_e": 1.11}, "over_the_lowest_form_eV": {"r²SCAN": 0.0}}], "lowest_form_over_the_lowest_state_of_La_here_eV": {"r²SCAN": 0.19, "PBEsol": 0.05, "RPBE": 0.14}}, {"defect": "La in place of Cu, with one Cu vacancy", "searched": {"PET-MAD": {"starts": 20, "forms": 6, "paths": 8}, "r²SCAN": {"forms": 2, "paths": 1}}, "forms": [{"form": "A", "La": {"neighbours_A": {"Cu": [2.58, 2.58, 2.58, 2.58, 2.91, 2.91, 2.91, 2.91]}, "next_atom_beyond_those_A": 3.31, "Voronoi_volume_A3": 17.0, "from_the_nearest_Cu_site_A": 1.26, "Bader_charge_e": 1.3}, "emptiest_Cu_site_before_it_was_emptied": {"neighbours_A": {"Cu": [2.53, 2.53, 2.53, 2.53, 2.53, 2.53, 2.53, 2.53, 2.53, 2.53, 2.53, 2.53]}, "next_atom_beyond_those_A": 3.58, "Voronoi_volume_A3": 11.4}, "nearest_atom_to_that_site_now_A": 1.27, "La_to_that_A": 1.27, "over_the_lowest_form_eV": {"r²SCAN": 0.0}}, {"form": "B", "La": {"neighbours_A": {"Cu": [2.71, 2.71, 2.72, 2.72, 2.72, 2.73, 2.73, 2.74, 2.74, 2.74, 2.75, 2.75]}, "next_atom_beyond_those_A": 3.54, "Voronoi_volume_A3": 14.4, "from_the_nearest_Cu_site_A": 0.04, "Bader_charge_e": 1.12}, "emptiest_Cu_site_before_it_was_emptied": {"neighbours_A": {"Cu": [2.53, 2.53, 2.53, 2.53, 2.53, 2.53, 2.53, 2.53, 2.53, 2.53, 2.53, 2.53]}, "next_atom_beyond_those_A": 3.58, "Voronoi_volume_A3": 11.4}, "nearest_atom_to_that_site_now_A": 2.31, "La_to_that_A": 4.34, "over_the_lowest_form_eV": {"r²SCAN": 1.26}}], "lowest_form_over_the_lowest_state_of_La_here_eV": {"r²SCAN": 0.0, "PBEsol": 0.0, "RPBE": 0.0}, "main_hops": [{"hop": 1, "between_forms": ["A", "B"], "atoms_that_move_A": [["Cu", 2.3], ["La", 1.23]], "La_at_the_top": {"neighbours_A": {"Cu": [2.66, 2.66, 2.68, 2.71, 2.72, 2.74, 2.79, 2.79, 2.8, 2.81, 2.81, 2.86]}, "next_atom_beyond_those_A": 3.36, "Voronoi_volume_A3": 14.7, "Bader_charge_e": 1.16}, "top_over_its_two_ends_eV": {"r²SCAN": [1.33, 0.06]}, "top_over_the_lowest_form_eV": {"r²SCAN": 1.33}}], "lowest_route_in_any_direction": {"hops_in_a_repeat": 4, "repeat_A": 2.53, "highest_hop": 1, "migration_barrier_eV": {"r²SCAN": 1.33, "PBEsol": 1.3, "RPBE": 1.12}}}, {"defect": "La as an interstitial, or on a site beside an interstitial Cu atom", "not_calculated": "The learned potential put this defect's forms, and any routes that it found, over 1 eV above another's."}], "at_the_interface": [{"defect": "La on a site", "searched": {"PET-MAD": {"starts": 26, "forms": 10}, "r²SCAN": {"forms": 1}}, "forms": [{"form": "A", "La": {"height_A": -1.08, "neighbours_A": {"Ru": [2.44], "Cu": [2.77, 2.77, 2.78, 2.78, 2.8, 2.8, 2.81, 2.81, 2.81]}, "next_atom_beyond_those_A": 3.3, "Voronoi_volume_A3": 15.7, "from_the_nearest_Cu_site_A": 0.34, "Bader_charge_e": 1.15}, "over_the_lowest_form_eV": {"r²SCAN": 0.0}}], "lowest_form_over_the_lowest_state_of_La_here_eV": {"r²SCAN": 0.26, "PBEsol": 0.13, "RPBE": 0.18}}, {"defect": "La in place of Cu, with one Cu vacancy", "searched": {"PET-MAD": {"starts": 280, "forms": 139, "paths": 213}, "r²SCAN": {"forms": 15, "paths": 13, "further_tops_looked_at": 11}}, "forms": [{"form": "A", "La": {"height_A": -1.13, "neighbours_A": {"Cu": [2.59, 2.71, 2.74, 2.95, 2.99, 3.22, 3.25], "Ru": [2.63, 2.8, 3.15]}, "next_atom_beyond_those_A": 3.32, "Voronoi_volume_A3": 17.9, "from_the_nearest_Cu_site_A": 1.25, "Bader_charge_e": 1.26}, "emptiest_Cu_site_before_it_was_emptied": {"height_A": -1.24, "neighbours_A": {"Cu": [2.44, 2.46, 2.49, 2.51, 2.51, 2.51, 2.53, 2.59, 2.6], "Ru": [2.47]}, "next_atom_beyond_those_A": 3.17, "Voronoi_volume_A3": 12.2}, "nearest_atom_to_that_site_now_A": 1.28, "La_to_that_A": 1.28, "over_the_lowest_form_eV": {"r²SCAN": 0.0}}, {"form": "B", "La": {"height_A": -1.13, "neighbours_A": {"Cu": [2.59, 2.72, 2.74, 2.97, 3.0], "Ru": [2.62, 2.84, 3.08]}, "next_atom_beyond_those_A": 3.28, "Voronoi_volume_A3": 18.0, "from_the_nearest_Cu_site_A": 1.1, "Bader_charge_e": 1.27}, "emptiest_Cu_site_before_it_was_emptied": {"height_A": -1.15, "neighbours_A": {"Cu": [2.44, 2.46, 2.47, 2.48, 2.52, 2.6, 2.6, 2.61, 2.63], "Ru": [2.51, 2.84, 3.04]}, "next_atom_beyond_those_A": 3.45, "Voronoi_volume_A3": 12.2}, "nearest_atom_to_that_site_now_A": 1.41, "La_to_that_A": 1.41, "over_the_lowest_form_eV": {"r²SCAN": 0.07}}, {"form": "C", "La": {"height_A": -1.14, "neighbours_A": {"Cu": [2.59, 2.66, 2.68, 2.93, 2.96, 3.24, 3.24], "Ru": [2.76, 2.78, 2.88]}, "next_atom_beyond_those_A": 3.32, "Voronoi_volume_A3": 17.6, "from_the_nearest_Cu_site_A": 1.23, "Bader_charge_e": 1.24}, "emptiest_Cu_site_before_it_was_emptied": {"height_A": -1.1, "neighbours_A": {"Cu": [2.41, 2.49, 2.53, 2.54, 2.57, 2.57, 2.57, 2.58, 2.61], "Ru": [2.56, 2.76, 2.87]}, "next_atom_beyond_those_A": 3.53, "Voronoi_volume_A3": 12.2}, "nearest_atom_to_that_site_now_A": 1.3, "La_to_that_A": 1.3, "over_the_lowest_form_eV": {"r²SCAN": 0.39}}, {"form": "D", "La": {"height_A": -1.12, "neighbours_A": {"Ru": [2.48], "Cu": [2.59, 2.69, 2.77, 2.96, 3.05, 3.17]}, "next_atom_beyond_those_A": 3.21, "Voronoi_volume_A3": 18.4, "from_the_nearest_Cu_site_A": 1.24, "Bader_charge_e": 1.31}, "emptiest_Cu_site_before_it_was_emptied": {"height_A": -1.1, "neighbours_A": {"Cu": [2.41, 2.49, 2.53, 2.54, 2.57, 2.57, 2.57, 2.58, 2.61], "Ru": [2.56, 2.76, 2.87]}, "next_atom_beyond_those_A": 3.53, "Voronoi_volume_A3": 12.2}, "nearest_atom_to_that_site_now_A": 1.31, "La_to_that_A": 1.31, "over_the_lowest_form_eV": {"r²SCAN": 0.45}}], "lowest_form_over_the_lowest_state_of_La_here_eV": {"r²SCAN": 0.0, "PBEsol": 0.0, "RPBE": 0.0}, "main_hops": [{"hop": 1, "between_forms": ["D", "C"], "atoms_that_move_A": [["Cu", 3.51], ["La", 1.27]], "La_at_the_top": {"height_A": -1.14, "neighbours_A": {"Ru": [2.59, 2.95, 3.09], "Cu": [2.65, 2.66, 2.74, 2.78, 2.86, 2.92, 3.0, 3.08, 3.23]}, "next_atom_beyond_those_A": 3.44, "Voronoi_volume_A3": 16.8, "Bader_charge_e": 1.19}, "top_over_its_two_ends_eV": {"r²SCAN": [1.69, 1.76]}, "top_over_the_lowest_form_eV": {"r²SCAN": 2.14}}], "lowest_route_along_[-101]": {"hops_in_a_repeat": 12, "repeat_A": {"[-101]": 6.32, "[1-21]": 6.57}, "highest_hop": 1, "migration_barrier_eV": {"r²SCAN": 2.14, "PBEsol": 2.17, "RPBE": 1.83}}, "lowest_route_along_[1-21]": {"hops_in_a_repeat": 12, "repeat_A": {"[-101]": 6.32, "[1-21]": 6.57}, "highest_hop": 1, "migration_barrier_eV": {"r²SCAN": 2.14, "PBEsol": 2.17, "RPBE": 1.83}}}, {"defect": "La as an interstitial, or on a site beside an interstitial Cu atom", "not_calculated": "The learned potential put this defect's forms, and any routes that it found, over 1 eV above another's."}], "result": {"in the perfect crystal": {"carried_in_r²SCAN_by": "La in place of Cu, with one Cu vacancy", "activation_energy_eV": {"r²SCAN": 1.33, "PBEsol": 1.3, "RPBE": 1.12}}, "along [-101]": {"carried_in_r²SCAN_by": "La in place of Cu, with one Cu vacancy", "activation_energy_eV": {"r²SCAN": 2.14, "PBEsol": 2.17, "RPBE": 1.83}}, "along [1-21]": {"carried_in_r²SCAN_by": "La in place of Cu, with one Cu vacancy", "activation_energy_eV": {"r²SCAN": 2.14, "PBEsol": 2.17, "RPBE": 1.83}}, "segregation_energy_eV_negative_if_bound": {"r²SCAN": -1.41, "PBEsol": -1.37, "RPBE": -1.35}, "easiest_top_over_the_lowest_state_in_the_perfect_crystal_eV": {"r²SCAN": 0.73, "PBEsol": 0.81, "RPBE": 0.48}, "easiest_direction_less_the_perfect_crystal_eV": {"r²SCAN": 0.82, "PBEsol": 0.87, "RPBE": 0.72}, "agreement": "The methods agree on the sign. In r²SCAN, PBEsol and RPBE the activation energy is higher along the interface. They span 0.15 eV, or 17% of the largest.", "with_the_segregation_energy_counted": {"about": "That difference plus the segregation energy is the change in the activation energy of the flux of La, while it's dilute and in equilibrium with the perfect crystal. A strongly bound one soon fills its sites, and then gains less.", "easiest_direction_less_the_perfect_crystal_eV": {"r²SCAN": -0.59, "PBEsol": -0.49, "RPBE": -0.63}, "agreement": "The methods agree on the sign. In r²SCAN, PBEsol and RPBE that flux has a lower activation energy along the interface. They span 0.14 eV, or 22% of the largest."}, "log10_rates": {"about": "The common logarithm of (kT/h) exp(−E/kT), per second, with that activation energy as E. The prefactor is assumed, and entropies and correlation are left out, so it may be off by a few powers of ten.", "at_100_C": {"easiest direction": {"r²SCAN": -16.0, "PBEsol": -16.4, "RPBE": -11.8, "spread": 4.6}, "perfect crystal": {"r²SCAN": -5.1, "PBEsol": -4.7, "RPBE": -2.2, "spread": 2.9}}, "at_400_C": {"easiest direction": {"r²SCAN": -2.9, "PBEsol": -3.1, "RPBE": -0.6, "spread": 2.5}, "perfect crystal": {"r²SCAN": 3.2, "PBEsol": 3.4, "RPBE": 4.8, "spread": 1.6}}}}, "structures": {"of": "La in place of Cu, with one Cu vacancy, at the interface, relaxed in r²SCAN", "cell_A": [[-3.7923, 15.3264, 0.0], [-11.3769, -10.9474, 0.0], [0.0, 0.0, 23.3596]], "interface_at_z_A": 11.68, "symbols": "Ru Ru Ru Ru Ru Ru Ru Ru Ru Ru Ru Ru Ru Ru Ru Ru Ru Ru Ru Ru Ru Ru Ru Ru Ru Ru Ru Ru Ru Ru Ru Ru Ru Ru Ru Ru Cu Cu Cu Cu Cu Cu Cu Cu Cu Cu Cu Cu Cu Cu Cu Cu Cu Cu Cu Cu Cu Cu Cu Cu Cu Cu Cu Cu Cu Cu Cu Cu Cu Cu Cu Cu Cu Cu Cu Ru Ru Ru Ru Ru Ru Ru Ru Ru Ru Ru Ru Ru Ru Ru Ru Ru Ru Ru Ru Ru Ru Ru Ru Ru Ru Ru Ru Ru Ru Ru Ru Ru Ru Ru Ru Ru Ru Ru Ru Ru Ru Ru Ru Ru Ru Ru Ru Ru Ru Ru Ru Ru Ru Ru Ru Ru Ru Ru Ru Ru Ru Ru Ru Ru Ru Ru Ru Ru Ru Ru Ru Ru Ru Ru Ru Ru Ru Ru Ru Ru Ru Ru Ru Ru Ru Ru Ru Ru Ru Ru Ru Ru Ru Ru Ru Ru Ru Ru Ru Ru Ru Ru Ru Ru Ru Ru Ru Cu Cu Cu Cu Cu Cu Cu Cu Cu Cu Cu Cu Cu Cu Cu Cu Cu Cu Cu Cu Cu Cu Cu Cu Cu Cu Cu Cu Cu Cu Cu Cu Cu Cu Cu Cu Cu Cu Cu Cu Cu Cu Cu Cu Cu Cu Cu Cu Cu Cu Cu Cu Cu Cu Cu Cu Cu Cu Cu Cu Cu Cu Cu Cu Cu Cu Cu Cu Cu Cu Cu Cu Cu Cu Cu Cu Cu Cu Cu Cu Cu Cu Cu Cu Cu Cu Cu Cu Cu Cu Cu Cu Cu Cu Cu Cu Cu Cu Cu Cu Cu Cu Cu Cu Cu Cu Cu Cu Cu Cu Cu Cu Cu Cu Cu Cu Cu Cu Cu Cu Cu Cu Cu Cu Cu Cu Cu Cu Cu Cu Cu Cu Cu Cu Cu Cu Cu Cu Cu Cu Cu Cu Cu Cu Cu Cu Cu Cu Cu Cu Cu Cu Cu Cu Cu Cu Cu Cu Cu Cu Cu Cu Cu Cu Cu Cu Cu Cu Cu Cu Cu Cu Cu Cu Cu Cu Cu Cu Cu Cu Cu Cu Cu Cu Cu Cu Cu Cu Cu Cu Cu Cu Cu Cu Cu Cu Cu Cu Cu Cu Cu Cu Cu Cu Cu Cu Cu Cu Cu Cu Cu Cu Cu Cu Cu Cu Cu Cu Cu Cu Cu Cu Cu Cu Cu Cu Cu Cu Cu Cu Cu Cu La", "lowest_form_A": [[-15.15, 4.38, 19.22], [-3.14, 3.22, 19.2], [-2.56, 0.69, 19.21], [-8.22, 4.76, 19.21], [-5.67, 4.04, 19.2], [-5.11, 1.44, 19.2], [-10.78, 5.44, 19.21], [-7.6, 2.21, 19.21], [-6.98, -0.37, 19.22], [-12.61, 3.62, 19.21], [-10.09, 2.89, 19.21], [-9.49, 0.32, 19.22], [-6.3, 6.56, 19.22], [5.71, 5.42, 19.2], [6.29, 2.88, 19.21], [0.62, 6.95, 19.21], [3.18, 6.23, 19.2], [3.74, 3.63, 19.2], [-1.93, 7.63, 19.21], [1.25, 4.4, 19.21], [1.86, 1.82, 19.22], [-3.76, 5.81, 19.21], [-1.25, 5.08, 19.21], [-0.64, 2.51, 19.22], [-12.62, 13.13, 19.22], [-0.62, 11.98, 19.2], [-0.04, 9.44, 19.21], [-5.7, 13.52, 19.21], [-3.14, 12.8, 19.2], [-2.58, 10.2, 19.2], [-8.25, 14.2, 19.21], [-5.07, 10.97, 19.21], [-4.46, 8.39, 19.22], [-10.09, 12.38, 19.21], [-7.57, 11.64, 19.21], [-6.96, 9.08, 19.22], [-2.05, 1.56, 21.5], [-12.31, 1.55, 21.6], [-13.63, 3.63, 21.5], [-8.44, -0.75, 21.44], [-9.72, 1.51, 21.48], [-11.02, 3.68, 21.46], [-5.84, -0.76, 21.48], [-7.1, 1.33, 21.5], [-8.45, 3.56, 21.46], [-3.31, -0.72, 21.46], [-4.51, 1.46, 21.6], [-5.96, 3.51, 21.6], [-7.22, 5.77, 21.48], [6.8, 3.75, 21.5], [-3.46, 3.74, 21.6], [-4.78, 5.82, 21.5], [0.41, 1.44, 21.44], [-0.87, 3.7, 21.48], [-2.17, 5.87, 21.46], [3.01, 1.43, 21.48], [1.75, 3.52, 21.5], [0.4, 5.75, 21.46], [5.54, 1.46, 21.46], [4.34, 3.64, 21.6], [2.89, 5.7, 21.6], [1.63, 7.96, 21.48], [0.48, 10.32, 21.5], [-9.78, 10.31, 21.6], [-11.1, 12.38, 21.5], [-5.91, 8.01, 21.44], [-7.19, 10.26, 21.48], [-8.49, 12.44, 21.46], [-3.31, 8.0, 21.48], [-4.57, 10.09, 21.5], [-5.92, 12.32, 21.46], [-0.78, 8.03, 21.46], [-1.98, 10.21, 21.6], [-3.43, 12.26, 21.6], [-4.69, 14.53, 21.48], [-1.04, 1.07, 12.81], [-4.25, 4.38, 12.84], [-3.56, 1.82, 12.83], [-9.23, 5.82, 12.87], [-6.73, 5.07, 12.83], [-6.11, 2.5, 12.82], [-5.46, 0.0, 12.83], [-8.6, 3.24, 12.91], [-8.03, 0.69, 12.8], [-7.37, -1.82, 12.83], [-11.23, 4.02, 12.84], [-10.57, 1.45, 12.84], [-6.32, 6.55, 14.96], [-3.17, 3.26, 14.96], [-2.53, 0.71, 14.94], [-8.21, 4.73, 14.97], [-5.68, 3.99, 14.96], [-5.06, 1.44, 14.97], [-10.75, 5.46, 14.93], [-7.58, 2.16, 14.97], [-6.95, -0.38, 14.95], [-12.65, 3.63, 14.96], [-10.12, 2.9, 14.94], [-9.49, 0.35, 14.95], [-1.06, 1.07, 17.1], [-4.21, 4.36, 17.11], [-3.59, 1.8, 17.11], [-9.28, 5.81, 17.09], [-6.74, 5.1, 17.11], [-6.12, 2.54, 17.12], [-5.48, -0.02, 17.1], [-8.65, 3.27, 17.09], [-8.02, 0.71, 17.11], [-13.7, 4.73, 17.1], [-11.16, 4.0, 17.08], [-10.54, 1.44, 17.11], [7.81, 3.24, 12.82], [4.6, 6.56, 12.84], [5.29, 4.0, 12.81], [-0.37, 8.02, 12.83], [2.11, 7.26, 12.84], [2.73, 4.71, 12.83], [3.41, 2.2, 12.81], [0.19, 5.42, 12.83], [0.82, 2.88, 12.81], [1.46, 0.37, 12.8], [-2.33, 6.23, 12.84], [-1.73, 3.64, 12.82], [2.52, 8.74, 14.94], [5.67, 5.45, 14.95], [6.32, 2.9, 14.96], [0.63, 6.91, 14.92], [3.16, 6.18, 14.96], [3.79, 3.64, 14.96], [-1.9, 7.66, 14.92], [1.26, 4.36, 14.94], [1.89, 1.81, 14.93], [-3.8, 5.82, 14.94], [-1.27, 5.09, 14.92], [-0.64, 2.53, 14.94], [7.79, 3.26, 17.1], [4.64, 6.55, 17.12], [5.26, 3.99, 17.11], [-0.43, 8.0, 17.08], [2.1, 7.28, 17.1], [2.73, 4.73, 17.12], [3.36, 2.17, 17.1], [0.2, 5.46, 17.08], [0.83, 2.9, 17.1], [-4.84, 6.92, 17.1], [-2.31, 6.19, 17.08], [-1.69, 3.63, 17.1], [1.49, 9.84, 12.79], [-1.72, 13.13, 12.82], [-1.04, 10.59, 12.83], [-6.7, 14.57, 12.84], [-4.21, 13.81, 12.82], [-3.59, 11.27, 12.83], [-2.93, 8.76, 12.82], [-6.14, 11.97, 12.83], [-5.5, 9.46, 12.82], [-4.84, 6.94, 12.82], [-8.67, 12.78, 12.84], [-8.04, 10.2, 12.82], [-3.8, 15.3, 14.94], [-0.64, 12.03, 14.96], [-0.0, 9.48, 14.94], [-5.69, 13.47, 14.92], [-3.16, 12.75, 14.96], [-2.53, 10.21, 14.95], [-8.22, 14.22, 14.92], [-5.06, 10.93, 14.94], [-4.42, 8.38, 14.94], [-10.12, 12.38, 14.94], [-7.6, 11.65, 14.92], [-6.96, 9.1, 14.94], [1.47, 9.83, 17.1], [-1.68, 13.12, 17.12], [-1.06, 10.56, 17.12], [-6.75, 14.57, 17.08], [-4.22, 13.85, 17.1], [-3.59, 11.3, 17.12], [-2.96, 8.74, 17.1], [-6.12, 12.03, 17.08], [-5.49, 9.48, 17.1], [-11.17, 13.48, 17.1], [-8.64, 12.75, 17.08], [-8.01, 10.2, 17.1], [-0.84, 0.7, 0.18], [-10.98, 0.73, 0.22], [-12.25, 2.95, 0.23], [-7.17, -1.46, 0.18], [-8.46, 0.7, 0.17], [-9.73, 2.91, 0.18], [-10.95, 5.11, 0.18], [-5.89, 0.71, 0.22], [-7.21, 2.86, 0.23], [-8.43, 5.06, 0.18], [-3.34, 0.7, 0.24], [-4.65, 2.9, 0.28], [-5.92, 5.08, 0.22], [-14.76, 4.36, 2.26], [-9.72, -0.04, 2.25], [-10.99, 2.17, 2.26], [-12.24, 4.38, 2.25], [-7.19, -0.02, 2.26], [-8.47, 2.15, 2.25], [-9.71, 4.36, 2.23], [-4.65, -0.02, 2.28], [-5.93, 2.17, 2.3], [-7.18, 4.35, 2.26], [-2.11, -0.04, 2.27], [-3.39, 2.16, 2.3], [-4.66, 4.37, 2.3], [-10.99, 3.63, 4.28], [-5.94, -0.75, 4.34], [-7.21, 1.44, 4.34], [-8.46, 3.62, 4.29], [-3.4, -0.76, 4.33], [-4.68, 1.44, 4.36], [-5.93, 3.63, 4.36], [-7.16, 5.83, 4.3], [-2.14, 1.42, 4.34], [-12.24, 1.44, 4.34], [-13.5, 3.64, 4.33], [-8.46, -0.78, 4.31], [-9.73, 1.41, 4.29], [-9.73, 2.84, 6.3], [-11.06, 5.13, 6.25], [-5.97, 0.71, 6.41], [-7.21, 2.9, 6.4], [-8.4, 5.12, 6.28], [-3.42, 0.69, 6.4], [-4.68, 2.89, 6.43], [-5.91, 5.1, 6.42], [-0.87, 0.69, 6.41], [-11.0, 0.66, 6.37], [-12.24, 2.9, 6.39], [-7.21, -1.5, 6.41], [-8.48, 0.66, 6.36], [-8.48, 2.1, 8.39], [-9.76, 4.43, 8.06], [-4.73, -0.02, 8.44], [-5.99, 2.18, 8.49], [-7.25, 4.38, 8.47], [-2.14, -0.02, 8.45], [-3.45, 2.13, 8.49], [-4.7, 4.33, 8.5], [-14.73, 4.37, 8.51], [-9.75, -0.13, 8.43], [-10.98, 2.1, 8.41], [-12.22, 4.35, 8.44], [-7.23, -0.05, 8.49], [-7.35, 5.98, 10.57], [-12.14, 1.38, 10.58], [-9.67, 1.01, 10.52], [-13.35, 3.6, 10.56], [-5.96, -0.87, 10.54], [-3.51, -0.7, 10.44], [-7.22, 1.46, 10.54], [-4.79, 1.44, 10.59], [-2.2, 1.47, 10.56], [-6.1, 3.7, 10.57], [-8.39, -0.91, 10.59], [8.01, 2.89, 0.17], [-2.13, 2.92, 0.22], [-3.4, 5.14, 0.24], [1.67, 0.73, 0.17], [0.38, 2.89, 0.17], [-0.89, 5.1, 0.19], [-2.1, 7.3, 0.19], [2.95, 2.9, 0.21], [1.63, 5.05, 0.23], [0.41, 7.25, 0.19], [5.52, 2.89, 0.23], [4.2, 5.09, 0.28], [2.92, 7.26, 0.22], [-5.9, 6.56, 2.25], [-0.88, 2.16, 2.26], [-2.15, 4.36, 2.28], [-3.39, 6.58, 2.27], [1.64, 2.18, 2.24], [0.37, 4.35, 2.26], [-0.87, 6.55, 2.26], [4.2, 2.17, 2.25], [2.92, 4.35, 2.29], [1.66, 6.53, 2.27], [6.74, 2.16, 2.25], [5.46, 4.35, 2.29], [4.19, 6.55, 2.3], [-2.15, 5.82, 4.33], [2.89, 1.46, 4.28], [1.63, 3.63, 4.32], [0.38, 5.8, 4.31], [5.46, 1.44, 4.28], [4.18, 3.62, 4.34], [2.92, 5.8, 4.34], [1.66, 7.98, 4.32], [6.72, 3.62, 4.34], [-3.41, 3.62, 4.35], [-4.65, 5.83, 4.34], [0.38, 1.44, 4.32], [-0.89, 3.61, 4.32], [-0.9, 5.07, 6.37], [-2.17, 7.28, 6.38], [2.88, 2.92, 6.38], [1.63, 5.08, 6.38], [0.37, 7.25, 6.37], [5.44, 2.89, 6.39], [4.18, 5.07, 6.41], [2.93, 7.25, 6.4], [7.99, 2.91, 6.4], [-2.16, 2.86, 6.4], [-3.42, 5.08, 6.41], [1.64, 0.72, 6.39], [0.36, 2.89, 6.4], [0.36, 4.36, 8.43], [-0.94, 6.52, 8.39], [4.12, 2.19, 8.43], [2.87, 4.39, 8.45], [1.63, 6.56, 8.42], [6.68, 2.19, 8.45], [5.42, 4.34, 8.5], [4.19, 6.52, 8.49], [-5.96, 6.55, 8.51], [-0.89, 2.13, 8.49], [-2.17, 4.28, 8.43], [-3.46, 6.52, 8.46], [1.63, 2.19, 8.48], [1.51, 8.08, 10.53], [-3.43, 3.55, 10.58], [-0.79, 3.62, 10.51], [-4.76, 5.73, 10.57], [2.89, 1.42, 10.5], [-2.18, 5.66, 10.44], [5.32, 2.08, 10.54], [1.63, 3.74, 10.55], [4.0, 3.93, 10.58], [0.33, 5.92, 10.42], [6.8, 3.89, 10.57], [2.82, 6.0, 10.58], [0.42, 1.46, 10.59], [1.69, 9.45, 0.17], [-8.45, 9.49, 0.22], [-9.72, 11.71, 0.24], [-4.64, 7.3, 0.17], [-5.93, 9.46, 0.18], [-7.21, 11.67, 0.19], [-8.42, 13.87, 0.19], [-3.36, 9.47, 0.22], [-4.68, 11.62, 0.23], [-5.91, 13.82, 0.19], [-0.8, 9.46, 0.23], [-2.12, 11.66, 0.28], [-3.4, 13.83, 0.22], [-12.23, 13.11, 2.25], [-7.19, 8.73, 2.26], [-8.46, 10.93, 2.28], [-9.71, 13.14, 2.27], [-4.66, 8.75, 2.26], [-5.94, 10.92, 2.27], [-7.19, 13.12, 2.26], [-2.12, 8.74, 2.28], [-3.4, 10.93, 2.29], [-4.66, 13.11, 2.27], [0.42, 8.71, 2.26], [-0.86, 10.92, 2.29], [-2.13, 13.13, 2.29], [-8.46, 12.38, 4.33], [-3.41, 8.02, 4.33], [-4.67, 10.21, 4.34], [-5.93, 12.38, 4.32], [-0.88, 8.0, 4.32], [-2.14, 10.2, 4.35], [-3.39, 12.39, 4.34], [-4.65, 14.57, 4.33], [0.39, 10.17, 4.32], [-9.72, 10.18, 4.35], [-10.98, 12.38, 4.34], [-5.92, 8.02, 4.33], [-7.2, 10.19, 4.33], [-7.2, 11.65, 6.38], [-8.48, 13.84, 6.38], [-3.43, 9.49, 6.4], [-4.66, 11.68, 6.39], [-5.92, 13.85, 6.38], [-0.9, 9.45, 6.4], [-2.13, 11.66, 6.41], [-3.37, 13.86, 6.4], [1.64, 9.41, 6.39], [-8.47, 9.44, 6.41], [-9.72, 11.64, 6.4], [-4.68, 7.29, 6.42], [-5.94, 9.48, 6.4], [-5.9, 10.98, 8.44], [-7.18, 13.14, 8.39], [-2.22, 8.74, 8.45], [-3.4, 10.97, 8.48], [-4.61, 13.17, 8.44], [0.32, 8.69, 8.44], [-0.9, 10.9, 8.48], [-2.08, 13.12, 8.49], [-12.26, 13.06, 8.49], [-7.18, 8.75, 8.47], [-8.44, 10.9, 8.44], [-9.73, 13.08, 8.45], [-4.7, 8.76, 8.5], [-4.69, 14.73, 10.54], [-9.64, 10.26, 10.57], [-7.0, 10.32, 10.54], [-10.93, 12.32, 10.56], [-3.52, 7.86, 10.54], [-8.33, 12.35, 10.43], [-1.1, 7.93, 10.46], [-4.61, 10.29, 10.56], [-2.24, 10.16, 10.58], [-5.83, 12.59, 10.45], [0.21, 10.07, 10.56], [-3.33, 12.5, 10.58], [-5.92, 8.04, 10.6], [-9.65, 3.72, 10.55]], "top_of_the_easiest_route_A": [[-15.15, 4.38, 19.22], [-3.14, 3.22, 19.2], [-2.56, 0.69, 19.21], [-8.22, 4.76, 19.21], [-5.67, 4.04, 19.2], [-5.11, 1.44, 19.2], [-10.78, 5.44, 19.21], [-7.6, 2.21, 19.21], [-6.98, -0.37, 19.22], [-12.61, 3.62, 19.21], [-10.09, 2.89, 19.21], [-9.49, 0.32, 19.22], [-6.3, 6.56, 19.22], [5.71, 5.42, 19.2], [6.29, 2.88, 19.21], [0.62, 6.95, 19.21], [3.18, 6.23, 19.2], [3.74, 3.63, 19.2], [-1.93, 7.63, 19.21], [1.25, 4.4, 19.21], [1.86, 1.82, 19.22], [-3.76, 5.81, 19.21], [-1.25, 5.08, 19.21], [-0.64, 2.51, 19.22], [-12.62, 13.13, 19.22], [-0.62, 11.98, 19.2], [-0.04, 9.44, 19.21], [-5.7, 13.52, 19.21], [-3.14, 12.8, 19.2], [-2.58, 10.2, 19.2], [-8.25, 14.2, 19.21], [-5.07, 10.97, 19.21], [-4.46, 8.39, 19.22], [-10.09, 12.38, 19.21], [-7.57, 11.64, 19.21], [-6.96, 9.08, 19.22], [-2.05, 1.56, 21.5], [-12.31, 1.55, 21.6], [-13.63, 3.63, 21.5], [-8.44, -0.75, 21.44], [-9.72, 1.51, 21.48], [-11.02, 3.68, 21.46], [-5.84, -0.76, 21.48], [-7.1, 1.33, 21.5], [-8.45, 3.56, 21.46], [-3.31, -0.72, 21.46], [-4.51, 1.46, 21.6], [-5.96, 3.51, 21.6], [-7.22, 5.77, 21.48], [6.8, 3.75, 21.5], [-3.46, 3.74, 21.6], [-4.78, 5.82, 21.5], [0.41, 1.44, 21.44], [-0.87, 3.7, 21.48], [-2.17, 5.87, 21.46], [3.01, 1.43, 21.48], [1.75, 3.52, 21.5], [0.4, 5.75, 21.46], [5.54, 1.46, 21.46], [4.34, 3.64, 21.6], [2.89, 5.7, 21.6], [1.63, 7.96, 21.48], [0.48, 10.32, 21.5], [-9.78, 10.31, 21.6], [-11.1, 12.38, 21.5], [-5.91, 8.01, 21.44], [-7.19, 10.26, 21.48], [-8.49, 12.44, 21.46], [-3.31, 8.0, 21.48], [-4.57, 10.09, 21.5], [-5.92, 12.32, 21.46], [-0.78, 8.03, 21.46], [-1.98, 10.21, 21.6], [-3.43, 12.26, 21.6], [-4.69, 14.53, 21.48], [-1.03, 1.04, 12.82], [-4.24, 4.38, 12.83], [-3.56, 1.81, 12.83], [-9.21, 5.8, 12.8], [-6.72, 5.07, 12.82], [-6.1, 2.51, 12.84], [-5.44, -0.0, 12.83], [-8.64, 3.2, 12.84], [-8.01, 0.68, 12.83], [-7.38, -1.82, 12.83], [-11.14, 4.01, 12.78], [-10.52, 1.4, 12.88], [-6.31, 6.54, 14.94], [-3.17, 3.25, 14.95], [-2.53, 0.7, 14.94], [-8.21, 4.71, 14.92], [-5.68, 3.98, 14.96], [-5.05, 1.44, 14.96], [-10.74, 5.44, 14.93], [-7.57, 2.16, 14.96], [-6.94, -0.39, 14.95], [-12.63, 3.63, 14.96], [-10.11, 2.89, 14.94], [-9.48, 0.32, 14.98], [-1.06, 1.07, 17.1], [-4.2, 4.36, 17.11], [-3.59, 1.79, 17.11], [-9.28, 5.81, 17.07], [-6.75, 5.09, 17.1], [-6.11, 2.54, 17.12], [-5.48, -0.03, 17.1], [-8.64, 3.27, 17.08], [-8.01, 0.71, 17.11], [-13.69, 4.72, 17.11], [-11.16, 3.99, 17.08], [-10.53, 1.44, 17.11], [7.81, 3.24, 12.82], [4.61, 6.55, 12.82], [5.3, 3.99, 12.86], [-0.37, 7.98, 12.83], [2.11, 7.25, 12.84], [2.76, 4.69, 12.82], [3.41, 2.15, 12.81], [0.2, 5.4, 12.84], [0.85, 2.89, 12.78], [1.44, 0.33, 12.83], [-2.31, 6.19, 12.84], [-1.72, 3.6, 12.83], [2.53, 8.72, 14.94], [5.68, 5.44, 14.95], [6.32, 2.88, 14.94], [0.64, 6.89, 14.94], [3.16, 6.16, 14.96], [3.79, 3.61, 14.94], [-1.89, 7.65, 14.92], [1.27, 4.34, 14.95], [1.9, 1.79, 14.92], [-3.79, 5.82, 14.93], [-1.27, 5.07, 14.92], [-0.63, 2.52, 14.93], [7.79, 3.26, 17.1], [4.64, 6.54, 17.11], [5.26, 3.98, 17.11], [-0.43, 7.99, 17.08], [2.1, 7.28, 17.1], [2.73, 4.72, 17.11], [3.37, 2.16, 17.1], [0.2, 5.45, 17.08], [0.84, 2.9, 17.1], [-4.84, 6.91, 17.1], [-2.31, 6.18, 17.08], [-1.68, 3.62, 17.1], [1.5, 9.81, 12.82], [-1.73, 13.1, 12.94], [-1.04, 10.54, 12.84], [-6.7, 14.55, 12.84], [-4.22, 13.8, 12.84], [-3.57, 11.27, 12.81], [-2.91, 8.75, 12.82], [-6.12, 11.96, 12.82], [-5.49, 9.44, 12.81], [-4.84, 6.94, 12.82], [-8.66, 12.76, 12.83], [-8.04, 10.18, 12.83], [-3.8, 15.29, 14.96], [-0.63, 12.0, 14.99], [0.0, 9.46, 14.95], [-5.69, 13.46, 14.94], [-3.16, 12.74, 15.0], [-2.53, 10.2, 14.96], [-8.22, 14.21, 14.92], [-5.06, 10.92, 14.94], [-4.42, 8.38, 14.94], [-10.12, 12.37, 14.93], [-7.59, 11.64, 14.91], [-6.95, 9.09, 14.94], [1.47, 9.82, 17.1], [-1.68, 13.12, 17.13], [-1.06, 10.55, 17.12], [-6.75, 14.56, 17.08], [-4.22, 13.85, 17.11], [-3.6, 11.29, 17.12], [-2.96, 8.73, 17.1], [-6.12, 12.02, 17.08], [-5.48, 9.47, 17.1], [-11.16, 13.48, 17.1], [-8.63, 12.75, 17.08], [-8.01, 10.19, 17.1], [-0.86, 0.72, 0.17], [-10.99, 0.75, 0.21], [-12.26, 2.98, 0.22], [-7.19, -1.43, 0.18], [-8.48, 0.73, 0.17], [-9.74, 2.94, 0.18], [-10.96, 5.14, 0.18], [-5.91, 0.74, 0.22], [-7.22, 2.89, 0.23], [-8.44, 5.09, 0.19], [-3.35, 0.73, 0.24], [-4.66, 2.93, 0.28], [-5.94, 5.11, 0.22], [-14.79, 4.42, 2.23], [-9.74, 0.02, 2.26], [-11.01, 2.23, 2.24], [-12.26, 4.44, 2.24], [-7.23, 0.04, 2.26], [-8.49, 2.22, 2.26], [-9.73, 4.42, 2.24], [-4.68, 0.04, 2.28], [-5.96, 2.22, 2.3], [-7.2, 4.41, 2.27], [-2.14, 0.02, 2.26], [-3.42, 2.22, 2.3], [-4.68, 4.42, 2.29], [-11.01, 3.72, 4.27], [-5.98, -0.66, 4.33], [-7.25, 1.52, 4.34], [-8.47, 3.72, 4.3], [-3.44, -0.67, 4.32], [-4.71, 1.52, 4.35], [-5.96, 3.71, 4.35], [-7.21, 5.91, 4.34], [-2.17, 1.51, 4.34], [-12.28, 1.5, 4.29], [-13.55, 3.72, 4.28], [-8.51, -0.67, 4.34], [-9.76, 1.51, 4.3], [-9.72, 3.03, 6.29], [-11.02, 5.21, 6.32], [-6.01, 0.82, 6.4], [-7.23, 3.02, 6.4], [-8.49, 5.21, 6.4], [-3.46, 0.8, 6.4], [-4.71, 2.99, 6.41], [-5.98, 5.2, 6.42], [-0.91, 0.81, 6.42], [-11.04, 0.74, 6.32], [-12.29, 2.99, 6.28], [-7.27, -1.37, 6.4], [-8.53, 0.81, 6.42], [-8.49, 2.32, 8.47], [-9.82, 4.48, 8.41], [-4.76, 0.12, 8.43], [-5.99, 2.31, 8.47], [-7.27, 4.51, 8.48], [-2.17, 0.12, 8.47], [-3.47, 2.27, 8.48], [-4.74, 4.46, 8.48], [-14.76, 4.46, 8.56], [-9.79, 0.08, 8.52], [-10.93, 2.25, 8.18], [-12.27, 4.46, 8.28], [-7.28, 0.11, 8.48], [-7.43, 6.02, 10.58], [-9.44, 1.53, 10.59], [-6.02, -0.7, 10.5], [-12.74, 4.73, 10.59], [-3.56, -0.52, 10.45], [-7.11, 1.58, 10.57], [-4.74, 1.59, 10.58], [-8.66, 3.92, 10.48], [-2.2, 1.63, 10.57], [-6.06, 3.79, 10.58], [-8.46, -0.68, 10.6], [8.0, 2.92, 0.18], [-2.15, 2.94, 0.22], [-3.42, 5.17, 0.23], [1.66, 0.76, 0.16], [0.37, 2.92, 0.17], [-0.9, 5.12, 0.18], [-2.11, 7.32, 0.19], [2.95, 2.93, 0.22], [1.63, 5.08, 0.23], [0.4, 7.28, 0.19], [5.51, 2.92, 0.24], [4.19, 5.12, 0.28], [2.91, 7.29, 0.22], [-5.93, 6.61, 2.26], [-0.9, 2.21, 2.25], [-2.17, 4.41, 2.26], [-3.42, 6.62, 2.26], [1.63, 2.23, 2.25], [0.35, 4.4, 2.26], [-0.89, 6.59, 2.26], [4.18, 2.23, 2.27], [2.9, 4.41, 2.29], [1.64, 6.58, 2.28], [6.72, 2.22, 2.27], [5.44, 4.41, 2.3], [4.16, 6.61, 2.3], [-2.18, 5.89, 4.31], [2.88, 1.53, 4.3], [1.61, 3.71, 4.33], [0.36, 5.88, 4.33], [5.44, 1.52, 4.31], [4.15, 3.7, 4.34], [2.89, 5.89, 4.36], [1.63, 8.07, 4.35], [6.68, 3.7, 4.34], [-3.44, 3.7, 4.34], [-4.7, 5.91, 4.34], [0.34, 1.52, 4.3], [-0.92, 3.7, 4.31], [-0.94, 5.19, 6.36], [-2.23, 7.37, 6.36], [2.85, 3.01, 6.38], [1.6, 5.19, 6.42], [0.35, 7.36, 6.41], [5.39, 3.0, 6.41], [4.12, 5.18, 6.43], [2.87, 7.37, 6.44], [7.91, 3.01, 6.43], [-2.2, 2.98, 6.39], [-3.47, 5.19, 6.38], [1.59, 0.81, 6.34], [0.31, 3.01, 6.36], [0.28, 4.52, 8.43], [-1.01, 6.7, 8.4], [4.06, 2.32, 8.44], [2.82, 4.47, 8.54], [1.58, 6.67, 8.52], [6.57, 2.28, 8.53], [5.4, 4.48, 8.46], [4.15, 6.64, 8.48], [-6.04, 6.67, 8.51], [-0.95, 2.29, 8.47], [-2.23, 4.46, 8.41], [-3.55, 6.67, 8.41], [1.52, 2.28, 8.37], [1.56, 8.27, 10.58], [-3.44, 3.72, 10.54], [-0.93, 3.87, 10.48], [-4.82, 5.84, 10.55], [2.58, 2.55, 10.46], [-2.3, 5.93, 10.39], [4.82, 1.38, 10.55], [1.35, 4.4, 10.64], [4.23, 4.06, 10.58], [0.11, 6.37, 10.54], [6.65, 3.81, 10.58], [2.93, 6.14, 10.61], [0.3, 1.65, 10.57], [1.68, 9.48, 0.18], [-8.46, 9.52, 0.22], [-9.74, 11.74, 0.23], [-4.66, 7.33, 0.17], [-5.94, 9.49, 0.17], [-7.22, 11.7, 0.19], [-8.44, 13.9, 0.19], [-3.38, 9.49, 0.22], [-4.7, 11.65, 0.23], [-5.92, 13.85, 0.19], [-0.81, 9.48, 0.23], [-2.13, 11.68, 0.27], [-3.41, 13.86, 0.21], [-12.26, 13.17, 2.27], [-7.21, 8.79, 2.26], [-8.49, 10.99, 2.27], [-9.74, 13.19, 2.27], [-4.69, 8.8, 2.26], [-5.97, 10.98, 2.26], [-7.22, 13.17, 2.25], [-2.14, 8.78, 2.27], [-3.42, 10.98, 2.28], [-4.68, 13.16, 2.26], [0.4, 8.76, 2.27], [-0.88, 10.96, 2.28], [-2.15, 13.18, 2.26], [-8.5, 12.47, 4.32], [-3.45, 8.09, 4.32], [-4.72, 10.28, 4.33], [-5.97, 12.47, 4.31], [-0.9, 8.06, 4.32], [-2.17, 10.25, 4.32], [-3.43, 12.46, 4.31], [-4.7, 14.66, 4.3], [0.36, 10.24, 4.32], [-9.76, 10.27, 4.35], [-11.03, 12.47, 4.34], [-5.97, 8.1, 4.33], [-7.24, 10.28, 4.32], [-7.24, 11.77, 6.36], [-8.53, 13.96, 6.36], [-3.49, 9.57, 6.39], [-4.72, 11.78, 6.38], [-5.98, 13.97, 6.36], [-0.94, 9.51, 6.38], [-2.18, 11.72, 6.33], [-3.47, 13.98, 6.31], [1.6, 9.54, 6.43], [-8.51, 9.56, 6.39], [-9.78, 11.75, 6.39], [-4.76, 7.4, 6.4], [-6.0, 9.59, 6.4], [-5.98, 11.1, 8.44], [-7.24, 13.29, 8.36], [-2.3, 8.88, 8.43], [-3.47, 11.09, 8.47], [-4.7, 13.3, 8.43], [0.3, 8.84, 8.5], [-0.95, 10.99, 8.41], [-2.24, 13.23, 8.24], [-12.3, 13.22, 8.5], [-7.28, 8.86, 8.5], [-8.48, 11.04, 8.41], [-9.78, 13.23, 8.41], [-4.79, 8.89, 8.48], [-4.74, 14.84, 10.58], [-9.57, 10.4, 10.55], [-7.08, 10.41, 10.52], [-10.94, 12.48, 10.53], [-3.63, 8.04, 10.52], [-8.41, 12.53, 10.38], [-1.2, 8.33, 10.5], [-4.7, 10.38, 10.55], [-2.3, 10.42, 10.56], [-6.0, 12.73, 10.46], [0.3, 10.37, 10.58], [-3.59, 12.62, 10.55], [-6.04, 8.11, 10.59], [-12.14, 2.14, 10.54]]}, "run_times": ["search for forms and paths on the learned potential PET-MAD, 8 runs (107 to 417 atoms): 3 to 2,202 s each on 8 vCPUs (AMD EPYC, Intel Xeon).", "search for forms and paths on the learned potential PET-MAD, 2 runs (416 to 418 atoms): 8,103 to 17,882 s each on 60 vCPUs (AMD EPYC).", "force constants on the learned potential PET-MAD, from which DFT's optimiser starts, 14 runs (416 to 417 atoms): 75 to 369 s each on 32 vCPUs (AMD EPYC, AMD EPYC 9755, Intel Xeon).", "r²SCAN relaxations of forms, paths and saddles in the DFT code, 19 runs (416 to 417 atoms): 19 to 301 s each on one H100.", "search for forms and paths on the learned potential PET-MAD, 12 runs (416 to 417 atoms): 3 to 2,649 s each on 32 vCPUs (AMD EPYC, AMD EPYC 9755).", "r²SCAN single point, with a search for lower electronic states, in the DFT code, 11 runs (107 to 417 atoms): 35 to 313 s each on one H100.", "PBEsol stresses of the perfect crystal, for its lattice, in the DFT code (1 atoms): 4 s on 16 vCPUs (AMD EPYC).", "PBEsol single point, with a search for lower electronic states, in the DFT code, 4 runs (416 to 417 atoms): 69 to 85 s each on one H100.", "RPBE stresses of the perfect crystal, for its lattice, in the DFT code (1 atoms): 5 s on 16 vCPUs (AMD EPYC).", "RPBE single point, with a search for lower electronic states, in the DFT code, 4 runs (416 to 417 atoms): 89 to 99 s each on one H100.", "r²SCAN relaxations of forms, paths and saddles in the DFT code, 4 runs (107 to 108 atoms): 243 to 534 s each on 8 vCPUs (AMD EPYC 9755).", "PBEsol single point, with a search for lower electronic states, in the DFT code, 4 runs (107 to 108 atoms): 311 to 814 s each on 8 vCPUs (AMD EPYC, AMD EPYC 9755).", "RPBE single point, with a search for lower electronic states, in the DFT code, 4 runs (107 to 108 atoms): 339 to 668 s each on 8 vCPUs (AMD EPYC, AMD EPYC 9755).", "r²SCAN single point, with a search for lower electronic states, in the DFT code (108 atoms): 371 s on 16 vCPUs (AMD EPYC)."]}